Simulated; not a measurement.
{"fragment": "Cl", "formula": "Cl", "covered_by": "Cl*, 12 in the cell, or 8.2 a nm²", "face": "θ-CuAl₂(001)", "about": "Part of a network of reactions for the thermal atomic layer deposition of CuAl2 on itself. The slab was cut from the crystal at rev-vdW-DF2's lattice (a = 6.044, c = 4.870 Å), and is 7.1 Å thick, with its lowest 55% of atoms held and Al outermost. In rev-vdW-DF2 it had the lowest surface energy of 29 endings of 9 low-index faces that aren't polar, each in its smallest cell, at chemical potentials midway between those of the film's equilibria with its two neighbouring solids. In rev-vdW-DF2's tests of this slab with Cl, CO and an adatom, a finer k-mesh than the energies' moved an energy of adsorption by up to 0.07 eV (5.8%), a wider cell (where the site was the same) by 0.02 eV (1.8%), and more held layers by 0.10 eV (8.0%), where the percentages are of those energies' mean size. The film is taken to be this form of the crystal, though it may grow in another, or be amorphous.", "method": "Plane-wave PAW DFT in our DFT code. rev-vdW-DF2 made the structures and vibrations, from starts that learned potentials proposed, and r²SCAN+rVV10, optB88-vdW and RPBE are single points on those structures. optB88-vdW is close kin to rev-vdW-DF2, so their agreement shows little. RPBE has no dispersion, so it binds large fragments too weakly, to the slab and to each other. A star marks what is adsorbed. Energies are electronic, with no zero-point energy unless they say so. PET-MAD ran with D3 dispersion. The slab is Al64Cu24, with its lowest 48 atoms held, in a cell of 1.46 nm² by 22.5 Å, with a dipole correction. Its k-mesh is 3×3 for structures and 3×3 for energies, which are extrapolated from a Gaussian smearing of 0.2 eV. Each energy had a search for lower electronic states. rev-vdW-DF2's also tested for a magnet, and the other methods have spin only where it found one. In a bond or a structure the slab's atoms are marked (s) and the layer's (l), and z is from the slab's highest atom under the layer alone. Atoms count as bonded within 1.22 times the sum of their covalent radii plus 0.1 Å, and hollows of different stacking aren't told apart. Wavenumbers are with the slab held still, so by the reduced mass the stretch of a bond to one of its atoms is too low, by up to about half where that atom is much the lighter. The layer is held still too, so the stretch of a heavy atom's bond to one of its light atoms can be several times too low. The layer's copies are spectators, and whatever the equation names is added to them. Every structure has that same count, which stay whole on the slab but are arranged anew, and its energy is taken against the layer alone, as its own search arranged it, which needn't be the lowest way. What is added can squeeze the spectators into the rest of a small cell, which can cost more than on a wide face at this coverage. Only a metal atom that is added, bare or in a complex, may bond to spectators, and not if one of its ligands is their like. Any other bond to one counts as another species, and so as another step. Whether such a layer would form, or last at a process's temperature, isn't tested here.", "the_layer_alone_in_rev-vdW-DF2": {"copies_by_their_bonds": {"Cl to 2 Al": 8, "Cl to 1 Al": 4}, "it_rebuilds_the_face": "It moves atoms of the slab by up to about 0.8 Å."}, "known_errors": ["Against 9 binding energies of H, O and small molecules on Ru, Rh and Ir, derived from measurements, the mean absolute error was 0.33 eV (29% of the mean size) in rev-vdW-DF2, 0.49 (43%) in r²SCAN+rVV10, 0.33 (29%) in optB88-vdW and 0.29 (25%) in RPBE. In rev-vdW-DF2, all of them were too strong. RPBE's error is mostly that of NH₃ and two alkanes, which it binds too weakly or not at all. In rev-vdW-DF2, 7 differences between them of over 0.2 eV (0.61 on average) were 25% off, and 100% had the right sign. So rev-vdW-DF2 missed our pass mark (0.2 eV and 25%, with differences under 50% off and 85% right in sign). Trends between faces are barely tested. No measured case had a halogen, a precursor or a large ligand, or was on Mo or a compound.", "That check is of clean faces. Among spectators only two values were checked, water's binding among O on Ru and CO's barrier to burning among O on Rh (with 0.44 of a layer, against the measured 0.5), and the mean absolute error was 0.18 eV (20% of the mean size) in rev-vdW-DF2, 0.33 (37%) in r²SCAN+rVV10, 0.18 (21%) in optB88-vdW and 0.27 (30%) in RPBE. These are too few for a pass.", "A lower arrangement may exist. A fragment that is no step's reactant has seldom had such a start.", "Of 161 random states and tops on covered faces, a search twice as long from another seed found one lower by over 0.1 eV for 29 (18%), by 1.12 eV at most, and only a higher one for 25. It found one for 1 of the 2 that had none.", "In 14 random cases with no spin in the narrower cells, VASP's r²SCAN+rVV10 gave the saddles' heights over their two ends within 0.008 eV of this program's on average (1.0% of their mean size), and 0.04 eV at worst."], "search": "The learned potential PET-MAD relaxed 56 starts, and then 32 changes to the lowest. Another learned potential relaxed the lowest again. DFT relaxed 5 of the proposed structures.", "reaction": "Cl(g) → Cl*", "its_energy_eV": {"covered": {"rev-vdW-DF2": -3.32, "r²SCAN+rVV10": -3.21, "optB88-vdW": -3.45, "RPBE": -2.55, "range": "0.90 eV, 29% of their mean size (0.24 eV without RPBE)", "signs": "agree"}, "clean": {"rev-vdW-DF2": -3.9, "r²SCAN+rVV10": -3.91, "optB88-vdW": -3.94, "RPBE": -3.58}}, "rise_from_the_clean_face_eV": {"rev-vdW-DF2": 0.58, "r²SCAN+rVV10": 0.7, "optB88-vdW": 0.48, "RPBE": 1.03, "range": "0.55 eV, 79% of their mean size (0.22 eV without RPBE)", "signs": "agree"}, "in_rev-vdW-DF2": {"bonded": "Cl to 2 Al", "bonded_on_the_clean_face": "Cl to 1 Al", "bonds_to_the_slab_Å": {"Cl1–Al(s)": [2.27, 2.38]}, "bader_charge_e": -0.84, "work_function_eV": {"the_layer_alone": 5.41, "with_it": 5.53}, "wavenumbers_cm-1": "136 213 263", "to_the_nearest_spectators_Å": ["Cl1–Cl(l) 3.04", "Cl1–Cl(l) 3.22", "Cl1–Cl(l) 3.30"], "structure_Å": "Cl1 0.00 0.00 1.43; Al(s) 1.93 0.07 0.05; Al(s) -1.44 -0.49 -0.26; Cl(l) 2.33 1.94 1.57; Cl(l) -3.21 0.19 1.70; Cl(l) 2.82 -1.73 1.40"}, "notes_on_the_results": {"doubts": ["Cl*, with the layer, moves an atom of the slab by about 1.0 Å, so it doesn't simply lie on the face as that was cut."]}, "run_times": ["a search for a fragment's layers with the learned potential PET-MAD (108 atoms): 1,717 s on 16 vCPUs (AMD EPYC).", "anneals by molecular dynamics, and relaxations with a learned potential, and not DFT (100 atoms): 121 s on one shared H100.", "relaxations with a learned potential, and not DFT, 2 runs (100 to 101 atoms): 1 to 2 s each on one shared H100.", "rev-vdW-DF2 relaxation of a slab in our DFT code, 10 runs (100 to 101 atoms): 92 to 456 s each on 16 vCPUs (AMD EPYC, Intel Xeon).", "rev-vdW-DF2 single point on a slab in our DFT code, with a search for lower electronic states, 3 runs (100 to 101 atoms): 33 to 342 s each on 16 vCPUs (AMD EPYC, Intel Xeon).", "a search for a fragment's poses with the learned potential PET-MAD (89 atoms): 58 s on 16 vCPUs (AMD EPYC).", "a search for a fragment's poses among spectators with the learned potential PET-MAD (101 atoms): 267 s on 16 vCPUs (AMD EPYC).", "r²SCAN+rVV10 single point on a slab in our DFT code, with a search for lower electronic states, 2 runs (100 to 101 atoms): 174 to 294 s each on 16 vCPUs (AMD EPYC, Intel Xeon).", "optB88-vdW single point on a slab in our DFT code, with a search for lower electronic states, 2 runs (100 to 101 atoms): 37 to 49 s each on 16 vCPUs (AMD EPYC).", "RPBE single point on a slab in our DFT code, with a search for lower electronic states, 2 runs (100 to 101 atoms): 41 to 46 s each on 16 vCPUs (AMD EPYC).", "rev-vdW-DF2 force constants of an adsorbate by finite differences in our DFT code (101 atoms): 172 s on 16 vCPUs (AMD EPYC)."]}